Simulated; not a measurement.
{"formula": "SrC2", "space_group": "C2/c", "property": "surface energy and band edges", "of": {"face": "(1 1 -1)", "termination": "Sr, with C at 1.06 Å beneath it as cut"}, "method": {"name": "r²SCAN on a slab, with HSE06 for the band edges that are marked so", "program": "dft", "known_error": "In our tests on ten faces, ionisation energies were on average 0.4 eV off in HSE06 and 0.8 in r²SCAN, and up to 1.1 and 1.7 too low (MgO), and seven faces' affinities 0.3 and 0.4 eV off on average, and up to 0.9 and 1.2; the surface energy is untested."}, "notes": ["The cut breaks 18.5 Sr–C (2.76 to 2.80 Å) bonds per nm², for the two new faces together.", "The slab is bare and stoichiometric. A learned potential (PET-OMat) chose its cut and starting positions, from which r²SCAN relaxed it, with its middle held. A reconstruction may have been missed.", "The remaining notes are on the crystal's structure and ground state.", "The gap in r²SCAN is typically 20 to 30% too narrow, by our tests."], "caution": "Some of these results are doubtful; see the notes after them.", "values": {"surface_energy_J_per_m2": 0.99, "ionisation_energy_eV": 3.82, "electron_affinity_eV": 1.29, "ionisation_energy_hse06_eV": 4.47, "electron_affinity_hse06_eV": 0.99, "gap_at_face_eV": 2.53, "tensile_surface_stress_averaged_over_directions_N_per_m": 0.6, "outer_atoms_move_out_from_slab_middle_A": {"Sr": -0.23}}, "structure": {"cell": {"a": 7.04, "b": 4.457, "c": 7.718, "beta": 107.35}, "sites": [["Sr", "4e", 0, 0.1796, 0.25], ["C", "8f", 0.2221, 0.3543, 0.9439]], "relaxed_in": "r²SCAN", "starting_structure": "a calculated one from the Materials Project", "slab": {"atoms": 36, "thickness_A": 21.4, "surface_cell": {"a": 4.17, "b": 7.79, "gamma": 88.8}}}, "ground_state": {"method": "r²SCAN", "program": "dft", "energy_above_hull_meV_per_atom": 7, "magnetic_order": "none"}, "notes_on_the_results": {"notes": ["Relaxing moves C atoms by up to 1.4 Å, so the values are of a face that has rearranged, and may no longer end as it was cut.", "The surface stress isn't converged with thickness: a thinner slab gives 0.4 N/m."]}, "run_times": {"this_property": ["The learned potential PET-OMat, first guess at the structure, which DFT may not use (6 atoms): 8 s on 4 vCPUs (AMD EPYC).", "The learned potential PET-OMat, screening and relaxations of candidate slabs, 3 runs (at most 128 atoms): from 72 s (1 face) to 3.5 min (14 faces) on 16 vCPUs (Intel Xeon), summing to 6.1 min.", "r²SCAN relaxation in a fixed cell, 6 runs (cell with vacuum): from 9 s (24 atoms, 12 k-points, 6 steps) to 23 s (36 atoms, 12 k-points, 6 steps) on 16 vCPUs (AMD EPYC), summing to 96 s.", "r²SCAN single point, 6 runs (15 k-points, cell with vacuum): from 9 s (24 atoms) to 18 s (42 atoms) on 16 vCPUs (AMD EPYC), summing to 75 s.", "r²SCAN single point, 6 runs: from 7 s (6 atoms, 135 k-points) to 18 s (30 atoms, 6 k-points, cell with vacuum) on 4 vCPUs (AMD EPYC), summing to 76 s.", "r²SCAN single point with band energies, 3 runs (15 k-points, cell with vacuum): from 31 s (42 atoms, bands at 26 k-points) to 42 s (42 atoms, bands at 35 k-points) on 16 vCPUs (AMD EPYC), summing to 1.9 min.", "r²SCAN single point with band energies, 2 runs (6 atoms, bands at 1 k-point): 5 s (75 k-points) and 6 s (64 k-points) on 4 vCPUs (AMD EPYC).", "HSE06 single point with band energies (6 atoms, 75 k-points, bands at 2 k-points): 11 s on 16 vCPUs (AMD EPYC).", "HSE06 single point, 3 runs (6 k-points, cell with vacuum): from 3.5 min (30 atoms) to 4.9 min (24 atoms) on 16 vCPUs (AMD EPYC), summing to 13 min.", "Together these used 6.4 vCPU-hours.", "These runs were for 3 cuts of its faces together."]}}